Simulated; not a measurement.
{"formula": "Sn3O4", "space_group": "P4_2/mbc", "property": "point defect", "of": {"defect": "Cl on O's site", "site": ["O", "8g", 0.3314, 0.8314, 0.25]}, "method": {"name": "HSE06 supercell at one k-point, with the atoms held where r²SCAN left them after a search in PBEsol, and corrected for its size", "program": "VASP 6.6.1, with our DFT code for the band gap and the permittivities, and pydefect 0.10.1 for the correction"}, "notes": ["VASP then ran HSE06 on six of the defect's structures and on the perfect cell, with the atoms held. Those are the states that were stable in r²SCAN or might become so, and the hybrid hasn't tested any other charge. The valence-band top is the perfect cell's highest level, moved by r²SCAN's step from its k-point to the true top, and the gap of 2.4 eV is HSE06's by our DFT code. These values leave out spin–orbit coupling, which hardly changes the ground state's gap.", "The study in r²SCAN has these doubts. A charge more negative than −1 would be unusual for this defect, and isn't counted. Its last electrons may be trapped on the host's atoms beside it. Whether a charge more negative than −1 is stable isn't known, since that turns on an energy that this method can't give. The hybrid ran only on its structures, so a level beside a charge of −2 isn't settled here either.", "Only the nearest neighbours are listed, so longer bonds may be left out.", "The remaining notes are on the crystal's structure and ground state.", "The gap in r²SCAN is typically 20 to 30% too narrow, by our tests."], "structure": {"cell": {"a": 8.678, "c": 6.222}, "sites": [["Sn", "4d", 0, 0.5, 0.25], ["Sn", "8h", 0.1482, 0.1657, 0], ["O", "8g", 0.3314, 0.8314, 0.25], ["O", "8h", 0.1002, 0.6246, 0]], "relaxed_in": "r²SCAN", "starting_structure": "a guess, made by putting other elements into another crystal's structure, and relaxing or resizing it with learned potentials"}, "values": {"host_band_gap_eV": 2.35, "stable_charges": [1, -1], "further_charges_may_be_stable": true, "transition_levels": [{"charges": "+1/-1", "above_valence_band_eV": 1.77, "below_conduction_band_eV": 0.58}]}, "ground_state": {"method": "r²SCAN", "program": "our DFT code", "energy_above_hull_meV_per_atom": 38, "magnetic_order": "none"}, "notes_on_the_results": {"notes": ["Charges from +1 to −3 were calculated, in a supercell of 56 atoms whose images lie 10.7 Å apart. There, at one mean-value k-point, away from Γ, VASP relaxed 21 defect structures with PBEsol, and then, with r²SCAN, the best at each charge that the defect held. A relaxation stops, often at its first step in the second functional, once it is predicted to gain under 4 meV more in the first or 8 meV in the second, and that gain is counted. One that runs out of steps may have up to 50 meV left. The size correction (after Kumagai and Oba) uses a static permittivity of 11.0 to 14.0 by axis. Of two sites it is on the one that is lowest at a charge of +1, by 0.25 eV in PBEsol. Its other charges were started only there, and on another site its levels may differ.", "As the Fermi level rises through the gap, the defect's charge goes from +1 to −1. (+1/−1) lies 1.77 eV above the valence-band top and 0.58 eV below the conduction-band bottom. It takes more than one electron at once (negative U), and there the charge 0 lies 0.22 eV higher.", "Counting from the valence-band top, the study from r²SCAN's energies, in the same gap, has (+1/−1) at 1.74 eV; (−1/−2) at 2.35 eV. Not all of that study's levels are settled.", "At a charge of +1, it has 3 Sn at 2.54 to 2.67 Å and 4 O at 2.93 to 3.05 Å, where O had 3 Sn at 2.07 to 2.13 Å and 4 O at 2.83 to 3.11 Å, and lies 0.3 Å off the site. At a charge of −1, it has 3 Sn at 2.49 to 2.91 Å and 2 O at 2.90 to 2.96 Å, where O had 3 Sn at 2.07 to 2.13 Å and 1 O at 3.11 Å (of which 1 Sn is now 3.12 Å away), and lies 1.7 Å off the site, and one Sn atom has moved 0.9 Å away from the defect's site."], "on_the_method": {"known_error": "Twenty donors' levels were 0.13 eV from measured ones on average, but the eight deeper than 0.1 eV were 0.3 off and the worst 1.2."}}, "run_times": {"this_property": ["Our DFT code, r²SCAN single point (28 atoms, 24 k-points): 18 s on 4 vCPUs (AMD EPYC).", "Our DFT code, HSE06 single point with band energies (28 atoms, 36 k-points, bands at 1 k-point): 2.6 min on 16 vCPUs (AMD EPYC).", "Our DFT code, r²SCAN single point with band energies (28 atoms, 54 k-points, bands at 4 k-points): 30 s on 4 vCPUs (AMD EPYC).", "Our DFT code, r²SCAN DFPT Γ-point phonons, permittivity and Born charges with their ground state (28 atoms, 45 k-points, further k-points of its own for the field's response): 2.0 min on 16 vCPUs (AMD EPYC).", "pydefect, finite-size charge corrections, 30 runs: 2 to 4 s each on 4 vCPUs, summing to 74 s.", "Its runs, timed or not, include those on the perfect crystal, and the semilocal search for the defect's structures."]}}